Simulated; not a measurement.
{"formula": "ZrTaS4", "space_group": "P2/m", "property": "orbital make-up of the electronic states", "method": {"name": "r²SCAN+rVV10, with Löwdin's projections of the states", "program": "our DFT code", "known_error": "In our tests on 61 crystals, our DFT code and VASP agreed within 0.05 eV on a centre and 1 point on a share nine times in ten, but another choice of orbitals often changes a share by 10 to 60% of itself, and typically moves a centre by 0.1 eV, or by 0.3 for an early metal's d and 0.7 for a metal's p."}, "notes": ["Our DFT code projects the states on free atoms' orbitals, made orthogonal by Löwdin's method, and our own script averages over energy, so counts and shares are approximate.", "A shell's centre is the mean energy of the middle 80% of its filled states, over all its element's atoms, and its marks are the means around their 10% and 90% points. Its count includes its share of the bonds, so a formally empty shell has one too.", "Energies are from the Fermi level, and states are counted down to −17 eV. A shell may have gaps between its marks, so its centre is a mean and needn't be a level. Weight in a distant band can pull a mark far out, and the centre too.", "Densities of states are of both spins, and are converged to about 5%, except beside narrow peaks and in dips. Those at the Fermi level are averaged over about 0.1 eV, so beside a steep edge they take in its tail.", "The rest of the states lies in shells that aren't named, such as most elements' outer s, or in no orbital, as between the atoms. Most metals' empty p shells aren't projected on, so their neighbours' counts and shares take in part of that weight.", "These states are calculated without spin–orbit coupling, which would split Ta 5d."], "structure": {"cell": {"a": 6.101, "b": 3.494, "c": 5.898, "beta": 90.39}, "sites": [["Zr", "1a", 0, 0, 0], ["Ta", "1e", 0.5, 0.5, 0], ["S", "2m", 0.3439, 0, 0.2508], ["S", "2n", 0.1779, 0.5, 0.7451]], "relaxed_in": "r²SCAN+rVV10", "starting_structure": "a calculated one, made by putting other elements into a structure from the Materials Project or the Crystallography Open Database and relaxing it with the learned potential PET-OMat"}, "values": {"filled_shells": {"Zr 4d": {"electrons_per_atom": 2.7, "centre_eV": null, "lower_mark_eV": null, "upper_mark_eV": -1.6}, "Ta 5d": {"electrons_per_atom": 3.7, "centre_eV": null, "lower_mark_eV": null, "upper_mark_eV": -0.9}, "S 3p": {"electrons_per_atom": 4.5, "centre_eV": -3.83, "lower_mark_eV": -5.6, "upper_mark_eV": -2.1}}, "states_at_the_fermi_level_per_eV_per_atom": 0.36, "mean_states_per_eV_per_atom_in_ranges_from_the_fermi_level": {"−1.5 to 0 eV": 0.14, "−0.3 to 0 eV": 0.34, "0 to 0.3 eV": 0.42, "0 to 1.5 eV": 0.52}, "shares_at_the_fermi_level_percent": {"Ta 5d": 44, "S 3p": 25, "Zr 4d": 24, "the rest": 6}, "states_at_the_fermi_level_per_eV_per_atom_of_its_element": {"Zr 4d": 0.52, "Ta 5d": 0.94, "S 3p": 0.13}}, "ground_state": {"method": "r²SCAN+rVV10", "program": "our DFT code", "energy_above_hull_meV_per_atom": 42, "magnetic_order": "none"}, "notes_on_the_results": {"notes": ["Part of Zr 4d lies far down, among the s bands, which pull its lower mark down to −11.2 eV, and can pull its centre too, which comes out at −4.47 eV, so neither is given as a value.", "Part of Ta 5d lies far down, among the s bands, which pull its lower mark down to −10.6 eV, and can pull its centre too, which comes out at −4.47 eV, so neither is given as a value.", "Within 1.5 eV of the Fermi level the density of states, per eV and atom and averaged over about 0.1 eV, is highest (0.81) at +0.55 eV. Unaveraged, it is under 0.002, as in a gap or a very light band, from about −1.13 to −0.78 eV."]}, "run_times": {"this_property": ["Our DFT code, r²SCAN+rVV10 single point with density of states (6 atoms, 360 k-points, 2,299-point k-mesh for the density of states): 34 s on 16 vCPUs (Intel Xeon)."]}}